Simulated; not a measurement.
{"material": "amorphous Al₆₁Mg₁₇P₁₄Si₈ oxide", "nominal_atomic_percent": {"Al": 23.51, "Mg": 6.55, "O": 61.46, "P": 5.39, "Si": 3.08}, "how_its_cells_were_made": "The learned potential PET-MAD-S 1.6 cooled 6 melts of about 99 atoms (starting temperature 3200 to 3700 K) at 70 to 82 K/ps, with its pressure corrected to DFT's, to 45% of their starting temperature, and then to 300 K in a few ps. VASP, in r²SCAN+rVV10 without spin, then relaxed each glass's atoms and volume at 0 K. Springs kept the hot anions from pairing. So fast a quench leaves more disorder than a real glass has, and the composition may really crystallise or unmix.", "cell": "Number 3 of 6. One cell's values scatter about the glass's.", "atoms_in_the_cell": {"Al": 23, "Mg": 7, "O": 60, "P": 5, "Si": 3}, "structure": {"method": "A learned potential's quench, last relaxed in r²SCAN+rVV10 by our DFT code.", "cubic_cell_side_angstrom": 10.193, "positions_angstrom": {"Al": [[0.05, 1.91, 5.37], [9.22, 7.08, 3.93], [8.16, 8.32, 1.83], [5.33, 4.17, 4.25], [5.34, 2.7, 7.01], [6.62, 8.44, 6.25], [5.43, 9.95, 3.63], [1.65, 8.87, 5.09], [8.66, 9.9, 4.57], [6.02, 7.22, 3.14], [2.73, 6.2, 8.29], [8.07, 4.35, 5.48], [8.83, 3.05, 0.86], [1.93, 6.3, 5.79], [7.55, 2.01, 3.42], [6.83, 5.7, 7.81], [9.59, 0.4, 10.12], [4.54, 6.97, 5.63], [0.19, 10.13, 7.57], [2.69, 3.46, 5.24], [4.02, 8.84, 8.88], [10.06, 5.51, 8.64], [9.38, 7.29, 6.6]], "Mg": [[5.39, 9.88, 0.85], [6.33, 2.65, 0.06], [8.37, 2.82, 7.79], [2.32, 0.74, 0.14], [0.8, 8.29, 9.77], [3.02, 5.49, 2.89], [0.89, 1.4, 2.79]], "O": [[8.24, 8.38, 5.63], [1.89, 9.2, 1.1], [2.22, 9.97, 6.38], [4.42, 3.04, 0.71], [0.32, 6.22, 0.03], [8.59, 6.12, 7.89], [5.29, 8.07, 9.88], [0.07, 6.59, 2.52], [2.18, 5.02, 4.64], [2.24, 3.67, 6.99], [0.78, 1.75, 7.31], [6.92, 9.23, 7.75], [5.39, 6.42, 1.57], [7.51, 7.24, 0.46], [1.69, 4.82, 1.66], [4.04, 3.66, 3.12], [9.18, 3.13, 6.03], [6.74, 1.65, 7.34], [7.0, 3.57, 4.23], [9.42, 4.51, 1.53], [10.09, 8.41, 7.78], [3.1, 5.02, 9.48], [1.75, 9.58, 3.49], [6.46, 8.96, 2.3], [5.06, 5.92, 4.17], [5.2, 1.32, 2.55], [2.96, 7.69, 5.19], [0.89, 0.07, 9.22], [1.09, 6.04, 7.45], [6.05, 6.85, 6.72], [2.58, 1.7, 1.88], [9.96, 0.15, 5.78], [0.27, 3.77, 8.62], [2.39, 2.55, 9.18], [5.63, 8.31, 4.68], [0.5, 7.48, 5.25], [7.03, 0.51, 4.3], [10.01, 1.74, 0.96], [9.21, 9.09, 0.62], [7.45, 2.5, 1.78], [3.99, 0.12, 9.74], [6.88, 4.21, 6.85], [7.71, 6.84, 3.04], [6.01, 5.73, 9.38], [4.04, 9.31, 2.46], [8.01, 3.4, 9.56], [4.43, 9.11, 7.1], [4.99, 3.33, 8.59], [3.55, 6.01, 6.78], [3.99, 1.41, 7.12], [4.51, 3.4, 5.59], [9.17, 8.84, 3.29], [9.28, 1.53, 3.82], [4.25, 0.27, 4.94], [1.58, 2.26, 4.6], [2.65, 7.79, 8.93], [8.87, 5.88, 5.28], [2.63, 7.32, 2.57], [8.82, 0.76, 8.47], [6.66, 0.72, 9.88]], "P": [[1.41, 2.94, 8.0], [0.37, 5.52, 1.49], [6.07, 6.85, 0.25], [2.59, 8.79, 2.39], [3.75, 0.13, 6.36]], "Si": [[4.0, 2.33, 2.16], [3.72, 3.58, 9.52], [7.16, 0.45, 8.38]]}}, "density": {"method": "The volume that VASP's r²SCAN+rVV10 gave after the learned potential's quench.", "known_error": "It was 4% from the measured density (root mean square) in 45 oxide glasses and dense films.", "g_per_cm3": 3.12}, "thermal_conductivity": {"method": "Calculated by the harmonic theory of Allen and Feldman, in r²SCAN+rVV10 without spin, by our plane-wave PAW DFT code. That relaxed the cell's atoms again at its volume, to 0.003 eV/Å, and found its force constants by perturbation theory, at 500 eV and Γ. They were interpolated to 4×4×4 wavevectors, with the long-ranged forces of the Born charges. A mode's diffusivity sums its couplings to the others by the heat flux, and we gave that sum's delta function a Gaussian's standard deviation of 1.5 meV, which is four spacings of the lower half of the modes. The modes have Bose–Einstein statistics, and the structure is frozen at every temperature. Anharmonicity, the long free paths of sound waves, any electrons' heat and a film's interfaces are left out.", "known_error": "It usually reads low, and it failed its check on films. For about 55 bulk oxide glasses at room temperature, it gave a median 0.8 of the measured value, and 0.65 to 1.1 for eight in ten. About a quarter of those were measured as diffusivities, which we multiplied by our own heat capacities. For 19 oxide and nitride films the median was 0.8 too, but that range was 0.5 to 1.6, and it predicted the changes between one laboratory's films no better than assuming none. In–Zn and In–Ga–Zn oxides read 0.45 to 0.75, and no oxide of Hf or Zr could be checked. Other temperatures are nearly unchecked, and the cold values can be much lower still, as Si₃N₄'s was at 100 K.", "at_300_k_w_per_m_k": 1.31, "along_x_y_and_z_at_300_k_w_per_m_k": [1.27, 1.24, 1.4], "by_temperature_w_per_m_k": {"100 K": 0.533, "150 K": 0.824, "200 K": 1.04, "250 K": 1.19, "300 K": 1.31, "400 K": 1.45, "500 K": 1.53, "600 K": 1.58}}, "dielectric_response": {"method": "Perturbation theory in r²SCAN+rVV10 by our DFT code, on a shifted 2×2×2 mesh, with the ions' part from the harmonic modes at Γ. One soft mode can dominate that part in a cell.", "known_error": "These weren't themselves checked against measurements. In 356 oxide cells both constants were a median 2% above those of a method in VASP, whose static constant erred by about 25% against measured oxides. That one was 1.6 to 1.8 times too high for five of nine films with much La or Zr, and only 0.4 to 0.6 of the four highest measured constants, those of Nb₂O₅, SrTa₂O₆, LaLuO₃ and a bismuth borate.", "electronic_dielectric_constant": 2.73, "static_dielectric_constant": 8.25, "mean_born_charges_e": {"Al": 2.79, "Mg": 2.09, "O": -1.77, "P": 3.53, "Si": 3.2}}, "run_times": ["r²SCAN+rVV10 relaxation, perturbation theory with a field and Allen–Feldman sums in our DFT code (98 atoms): 350 s on 16 vCPUs (AMD EPYC)."]}